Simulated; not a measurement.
{"formula": "ZrGe2", "space_group": "Cmcm", "property": "surface energy and work function", "of": {"face": "(0 2 1)", "termination": "Ge, with Ge at 0.39 Å and Zr at 1.11 Å beneath it as cut"}, "method": {"name": "r²SCAN on a slab", "program": "dft", "known_error": "In our r²SCAN tests, work functions were 0.2 eV too low on average and up to 0.7 (37 faces of 16 crystals), and five elements' mean surface energies within 21% of measurement; compounds' are untested."}, "notes": ["The surface stress is rough: in our test on one face of a metal, it went from 0.8 to 1.9 N/m with the mesh and the thickness.", "The cut breaks 18.5 Zr–Ge (2.78 to 2.89 Å), 9.3 Ge–Ge (2.57 to 2.68 Å) and 3.1 Zr–Zr (3.74 Å) bonds per nm², for the two new faces together.", "The slab is bare and stoichiometric. A learned potential (PET-OMat) chose its cut and starting positions, from which r²SCAN relaxed it. A reconstruction may have been missed, and no other thickness was tried."], "values": {"surface_energy_J_per_m2": 1.11, "work_function_eV": 4.67, "tensile_surface_stress_averaged_over_directions_N_per_m": 2.4, "outer_atoms_move_out_from_slab_middle_A": {"Ge": -0.06}}, "structure": {"cell": {"a": 3.815, "b": 15.235, "c": 3.77}, "sites": [["Zr", "4c", 0, 0.1062, 0.25], ["Ge", "4c", 0, 0.4425, 0.25], ["Ge", "4c", 0, 0.7496, 0.25]], "relaxed_in": "r²SCAN", "starting_structure": "a measured one from the Crystallography Open Database", "slab": {"atoms": 30, "thickness_A": 16.9, "surface_cell": {"a": 3.81, "b": 8.71, "gamma": 77.4}}}, "ground_state": {"method": "r²SCAN", "program": "dft", "energy_above_hull_meV_per_atom": 0, "magnetic_order": "none"}, "run_times": {"this_property": ["The learned potential PET-OMat, screening and relaxations of candidate slabs, 3 runs (at most 112 atoms): from 22 s (1 face) to 2.5 min (13 faces) on 16 vCPUs (AMD EPYC), summing to 3.6 min.", "r²SCAN relaxation in a fixed cell, 4 runs (cell with vacuum): from 62 s (12 atoms, 100 k-points, 3 steps) to 8.8 min (48 atoms, 30 k-points, 5 steps) on 16 vCPUs (AMD EPYC), summing to 14 min.", "r²SCAN single point, 8 runs: from 9 s (12 atoms, 225 k-points, cell with vacuum) to 3.2 min (48 atoms, 60 k-points, cell with vacuum) on 16 vCPUs (AMD EPYC), summing to 6.2 min.", "Together these used 6.4 vCPU-hours.", "These runs were for 4 cuts of its faces together."]}}